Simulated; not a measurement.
{"formula": "Y2Pd2Ge", "space_group": "C2/c", "property": "orbital make-up of the electronic states", "method": {"name": "r²SCAN, with Löwdin's projections of the states", "program": "our DFT code", "known_error": "In our tests on 61 crystals, our DFT code and VASP agreed within 0.05 eV on a centre and 1 point on a share nine times in ten, but another choice of orbitals often changes a share by 10 to 60% of itself, and typically moves a centre by 0.1 eV, or by 0.3 for an early metal's d and 0.7 for a metal's p."}, "notes": ["Our DFT code projects the states on free atoms' orbitals, made orthogonal by Löwdin's method, and our own script averages over energy, so counts and shares are approximate.", "A shell's centre is the mean energy of the middle 80% of its filled states, over all its element's atoms, and its marks are the means around their 10% and 90% points. Its count includes its share of the bonds, so a formally empty shell has one too.", "Energies are from the Fermi level, and states are counted down to −12 eV, or −17 for Y 4d, Ge 4s and Ge 4p. A shell may have gaps between its marks, so its centre is a mean and needn't be a level. Weight in a distant band can pull a mark far out, and the centre too.", "Densities of states are of both spins, and are converged to about 5%, except beside narrow peaks and in dips. Those at the Fermi level are averaged over about 0.1 eV, so beside a steep edge they take in its tail.", "The rest of the states lies in shells that aren't named, such as most elements' outer s, or in no orbital, as between the atoms. Most metals' empty p shells aren't projected on, so their neighbours' counts and shares take in part of that weight.", "The d shell of Y is wide enough to take in part of the neighbours' states, so its weight in the filled states and at the Fermi level can be too high."], "values": {"filled_shells": {"Y 4d": {"electrons_per_atom": 2.0, "centre_eV": -2.42, "lower_mark_eV": -5.6, "upper_mark_eV": -0.4}, "Pd 4d": {"electrons_per_atom": 9.3, "centre_eV": -3.41, "lower_mark_eV": -4.5, "upper_mark_eV": -2.1}, "Ge 4s": {"electrons_per_atom": 1.4, "centre_eV": -8.89, "lower_mark_eV": -9.5, "upper_mark_eV": -4.3}, "Ge 4p": {"electrons_per_atom": 3.2, "centre_eV": -2.77, "lower_mark_eV": -4.9, "upper_mark_eV": -0.6}}, "states_at_the_fermi_level_per_eV_per_atom": 0.33, "mean_states_per_eV_per_atom_in_ranges_from_the_fermi_level": {"−1.5 to 0 eV": 0.54, "−0.3 to 0 eV": 0.5, "0 to 0.3 eV": 0.35, "0 to 1.5 eV": 0.61}, "shares_at_the_fermi_level_percent": {"Y 4d": 55, "Ge 4p": 14, "Pd 4d": 11, "Ge 4s": 1, "the rest": 19}, "states_at_the_fermi_level_per_eV_per_atom_of_its_element": {"Y 4d": 0.44, "Pd 4d": 0.091, "Ge 4s": 0.014, "Ge 4p": 0.23}}, "structure": {"cell": {"a": 9.511, "b": 6.022, "c": 7.522, "beta": 109.77}, "sites": [["Y", "8f", 0.1619, 0.1159, 0.1572], ["Pd", "8f", 0.1159, 0.3756, 0.4703], ["Ge", "4e", 0, 0.7158, 0.25]], "relaxed_in": "r²SCAN", "starting_structure": "a calculated one from the Alexandria database"}, "ground_state": {"method": "r²SCAN", "program": "our DFT code", "energy_above_hull_meV_per_atom": 64, "magnetic_order": "none"}, "notes_on_the_results": {"notes": ["Within 1.5 eV of the Fermi level the density of states, per eV and atom and averaged over about 0.1 eV, is highest (0.85) at +0.70 eV. Within 1.5 eV of the Fermi level it is lowest (0.30) at +0.05 eV."]}, "run_times": {"this_property": ["Our DFT code, r²SCAN single point with density of states (10 atoms, 245 k-points, 1,690-point k-mesh for the density of states): 46 s on 16 vCPUs (AMD EPYC)."]}}